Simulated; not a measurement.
{"formula": "La2AgP2O", "space_group": "C2/m", "property": "point defect", "of": {"defect": "C on O's site"}, "method": {"name": "r²SCAN supercell at one k-point, searched from several starting structures in PBEsol, corrected for its size, and set against HSE06's band edges", "program": "VASP 6.6.1, with our DFT code for the band edges and the permittivity, and pydefect 0.10.1 for the correction", "known_error": "Twenty-four acceptors' levels were 0.26 eV from measured ones on average, and mostly too deep; formation energies were 0.5 eV off for Schottky and Frenkel pairs, nearly all in halides, and a like calculation of neutral oxygen vacancies was 0.8 eV off."}, "notes": ["Charges from +4 to −2 were calculated, in a supercell of 48 atoms whose images lie 10.0 Å apart. There, at one mean-value k-point, away from Γ, VASP relaxed 25 defect structures with PBEsol, and then, with r²SCAN, the best at each charge that the defect held. A relaxation stops, often at its first step in the second functional, once it is predicted to gain under 4 meV more in the first or 8 meV in the second, and that gain is counted. One that runs out of steps may have up to 50 meV left. The size correction (after Kumagai and Oba) uses a static permittivity of 23 to 30 by axis, from our DFT code's perturbation theory with r²SCAN. That functional gives this crystal a direct gap of only 0.41 eV, so the permittivity is a rough one, from a coarse k-mesh that avoids the points of high symmetry.", "O₂ is taken as no richer than at 1000 K and 1 bar, and all else is at 0 K.", "Only the nearest neighbours are listed, so longer bonds may be left out.", "The remaining notes are on the crystal's structure and ground state.", "r²SCAN puts Cu's and Ag's filled d levels too high, so such a compound's gap is typically 0.6 to 1.1 eV too narrow, and can close."], "caution": "Some of these results are doubtful; see the notes after them.", "values": {"host_band_gap_eV": 0.58, "stable_charges": [0, -1, -2], "further_charges_may_be_stable": true, "transition_levels": [{"charges": "0/-1", "above_valence_band_eV": null, "below_conduction_band_eV": null}, {"charges": "-1/-2", "above_valence_band_eV": 0.18, "below_conduction_band_eV": 0.4}], "formation_energy_with_fermi_level_at_valence_band_top_eV": {"+2": 4.73, "0": null, "-1": 3.96, "-2": 4.14}, "formation_energy_with_fermi_level_in_mid_gap_eV": 3.56, "growth_for_these_energies": {"favours_the_defect": "most", "chemical_potentials_from_elements_at_0_K_eV": {"C": 0.0, "O": -4.04}, "in_equilibrium_with": ["the phases into which the crystal would decompose, in its place", "elemental C", "solid LaP from the Materials Project", "solid LaPO₄ from the Materials Project"]}, "unpaired_electrons": {"-1": 1, "-2": 0}, "capture_of_a_carrier": {"charge_before": -1, "captures": "electron", "zero_phonon_line_eV": 0.4, "relaxation_energy_eV": 0.21, "mean_phonon_energy_meV": 27, "huang_rhys_factor": 8.0, "classical_barrier_to_nonradiative_capture_eV": 0.04, "emission_peak_if_radiative_eV": null, "emission_width_at_300_K_eV": null}}, "structure": {"cell": {"a": 15.312, "b": 4.34, "c": 10.157, "beta": 131.01}, "sites": [["La", "4i", 0.1339, 0, 0.3119], ["La", "4i", 0.1726, 0, 0.7307], ["Ag", "4i", 0.4109, 0, 0.1223], ["P", "4i", 0.1517, 0, 0.0312], ["P", "4i", 0.454, 0, 0.55], ["O", "4i", 0.278, 0, 0.6286]], "relaxed_in": "r²SCAN", "starting_structure": "a calculated one, made by putting other elements into a structure from the Materials Project or the Crystallography Open Database and relaxing it with the learned potential PET-OMat"}, "ground_state": {"method": "r²SCAN", "program": "our DFT code", "energy_above_hull_meV_per_atom": 6, "magnetic_order": "none"}, "notes_on_the_results": {"notes": ["Aligned by the mean electrostatic potential, HSE06's valence-band top lies 0.21 eV below r²SCAN's, and its conduction-band bottom 0.01 eV above r²SCAN's, whose gap is 0.35 eV with the supercell's settings. Unless it is said below, a deep level stays put while those edges move, so its depth changes by that edge's shift.", "The level (0/−1) isn't given: a further hole may well be held like the one before it, but this method can't show how deeply. It isn't known whether the defect can turn positive.", "At a charge of −2, it has 1 P at 1.86 Å and 4 La at 2.50 to 2.55 Å, where O had 4 La at 2.42 Å, and lies 0.4 Å off the site, and one P atom has moved 1.0 Å towards the defect's site. At a charge of −1, with one unpaired electron and 41% of the atoms' spin on one C, it has 1 P at 1.82 Å and 3 La at 2.54 to 2.59 Å, where O had 4 La at 2.42 Å (of which 1 La is now 2.66 Å away), and lies 0.5 Å off the site, and one P atom has moved 1.0 Å towards the defect's site.", "At a charge of +2 it or the atoms near it can rearrange, but the best such structure that was found misses being stable by 0.78 eV where it comes nearest: it has 1 O at 1.47 Å and 3 La at 2.53 to 2.60 Å, where O had 4 La at 2.42 Å (of which 1 La is now 4.43 Å away), and lies 1.8 Å off the site.", "These energies put the crystal 6 meV per atom above its competing phases of other formulas, which is within the functional's error, so it is taken as level with them, which narrows the chemical potentials' range or fixes them.", "At a charge of −1 the defect can capture an electron from the conduction-band bottom, which frees 0.40 eV. The atoms then move, by 2.1 amu^½ Å in mass-weighted distance, and give 0.21 eV to phonons, so the emission peaks at 0.18 eV. Of that relaxation, 0.09 eV is the correction for the cell's size, mostly for the ions' polarisation beyond it. The motion and its forces are only those within the cell. By the forces that set off that motion, the phonons' mean energy is 27 meV, and so the Huang–Rhys factor is 8.0. That makes the band 0.18 eV wide at half its height in the cold, and 0.26 eV at 300 K. The two states' parabolas cross 0.04 eV up, which is the classical barrier to capture without light. Any error in HSE06's gap passes into these energies. Stiff modes rule the phonons' mean energy, so the Huang–Rhys factor is a lower bound. By these energies so much of what the capture frees goes to phonons that it would hardly give light, so its peak and width are only for information. In our tests in GaN, this method's emission peaks were 0.15 to 0.9 eV too low.", "Much of the conduction-band bottom lies on La, whose 4f levels r²SCAN misplaces, so the defect's levels are less sure than usual.", "These further numbers aren't settled. By r²SCAN's own states, at +4, +3, +2, +1, 0, −1 and −2, (0/−1) lies 0.76 eV inside the valence band. A carrier in a wide orbital is counted from its band edge there, and moves with it from r²SCAN to HSE06. The energy of so spread a hole depends on the cell. At its one k-point, the perfect crystal's highest filled level lies 0.50 eV below the valence-band top.", "These numbers aren't settled, and are only for information. With the Fermi level at the valence-band top, the formation energy came out at 3.95 eV or less at a charge of 0. A bound isn't a run's energy, but that of the next charge with a weakly bound carrier added.", "With the Fermi level at the valence-band top, the formation energy is 5.83 eV at a charge of +4 and 5.19 eV at +3. By these runs those charges are never stable, and in a larger cell the defect may not keep them."]}, "run_times": {"this_property": ["Our DFT code, r²SCAN single point (12 atoms, 40 k-points): 7 s on 4 vCPUs (Intel Xeon).", "Our DFT code, HSE06 single point with band energies (12 atoms, 72 k-points, bands at 3 k-points): 4.6 min on 16 vCPUs (Intel Xeon).", "Our DFT code, HSE06 single point (12 atoms, 72 k-points): 2.4 min on 16 vCPUs (Intel Xeon).", "Our DFT code, r²SCAN single point with band energies (12 atoms, 81 k-points, bands at 4 k-points): 13 s on 4 vCPUs (Intel Xeon).", "Our DFT code, r²SCAN DFPT permittivity and Born charges with their ground state (12 atoms, 45 k-points): 2.1 min on 16 vCPUs (Intel Xeon).", "Our DFT code, r²SCAN DFPT Γ-point phonons with their ground state (12 atoms, 45 k-points): 9.3 min on 16 vCPUs (Intel Xeon).", "pydefect, finite-size charge corrections, 28 runs: 2 to 3 s each on 4 vCPUs (AMD EPYC), summing to 62 s.", "Its runs, timed or not, include those on the perfect crystal, and any on an element, but not those behind its hull of competing phases."]}}